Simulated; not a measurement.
{"formula": "Na4Au2SbAs", "space_group": "Amm2", "property": "Mössbauer parameters", "of": {"nucleus": "197Au"}, "method": {"name": "r²SCAN", "program": "dft", "known_error": "Those of linear gold(I) were 11 to 38% too small, and those of square-planar gold(III) up to 1.9 mm/s off, most of all where the measured one is near zero."}, "notes": ["Spin–orbit coupling is left out, which can move the gradients at and beside Au and Sb. In our tests it moved some heavy elements' by next to nothing, and Bi's in Bi₂Se₃ by over half.", "The line was fitted to shifts from −1.47 to +2.45 mm/s, so one outside that range may be further off.", "The remaining notes are on the crystal's structure and ground state.", "With spin–orbit coupling a gap in r²SCAN is usually too narrow, so it needn't be nearer the real one than the gap without."], "caution": "The crystal's structure or ground state is in some doubt; see the notes after the results.", "structure": {"cell": {"a": 5.787, "b": 9.046, "c": 7.357}, "sites": [["Na", "4d", 0, 0.1744, 0], ["Na", "4e", 0.5, 0.184, 0.3133], ["Au", "4c", 0.2514, 0, 0.677], ["Sb", "2a", 0, 0, 0.3714], ["As", "2b", 0.5, 0, 0.9565]], "relaxed_in": "r²SCAN", "starting_structure": "a calculated one from the Open Quantum Materials Database"}, "values": {"sites": {"Au": {"isomer_shift_mm_per_s": null, "quadrupole_splitting_mm_per_s": -4.74, "Vzz_1e21_V_per_m2": -42.7, "asymmetry": 0.54, "Vzz_axis": "along its bonds to As and Sb"}}}, "ground_state": {"method": "r²SCAN", "program": "dft", "energy_above_hull_meV_per_atom": 5, "magnetic_order": "none"}, "notes_on_the_results": {"notes": ["The parameters are for atoms at rest. Velocities are for the γ ray of 77.3 keV. The splitting has the sign of eQVzz, for the ground level's tabulated quadrupole moment Q of +547 mb (Stone, IAEA, INDC(NDS)-0833, 2021).", "At Au the isomer shift comes out as +2.81 mm/s.", "By Löwdin's projections in the DFT code, Au's d orbitals hold 9.76 electrons, and dxy + dx²−y² − (dxz + dyz)/2 − dz² is +0.15, with z along the axis of Vzz. These counts move charge from anions to cations, so they compare only between sites with like neighbours, and to about 0.03 electron. A positive imbalance makes Vzz more positive, but uneven p orbitals, which aren't counted, often outweigh it.", "The isomer shift is against a source in Pt, from the density at the nucleus by a straight line that is fitted to the measured shifts of 12 sites. It misses those by nearly a fifth of their range, so the shift isn't given as a value.", "The remaining notes are on the crystal's structure and ground state.", "Without spin–orbit coupling, a narrow gap in r²SCAN of a compound of Sb, Te, Hg or Tl can be too wide as well as too narrow."]}, "run_times": {"this_property": ["r²SCAN single point with electric field gradients (8 atoms, 200 k-points): 35 s on 4 vCPUs (Intel Xeon).", "r²SCAN single point (8 atoms, 200 k-points): 48 s on 4 vCPUs (Intel Xeon).", "Together these used 5.5 vCPU-minutes."]}}